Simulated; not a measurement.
{"formula": "MgAg2Ga3", "space_group": "Cmmm", "property": "plasma frequency and Fermi velocity", "method": {"name": "r²SCAN", "program": "The DFT code and BoltzTraP2 26.3.1", "known_error": "In our tests on 28 metals, its plasma frequencies missed the measured ones by 13% in the median and were mostly too high, most of all in the magnets Fe and FeSn, at 1.7 and 2.6 times the measured."}, "notes": ["BoltzTraP2 interpolated the bands from 2213 irreducible k-points. The sums over the Fermi surface are at 300 K, without spin–orbit coupling. The plasma frequency is Drude's, unscreened. All electrons are taken to have one mean free path λ, which isn't calculated. Correlations that make electrons heavier are left out."], "structure": {"cell": {"a": 5.104, "b": 8.97, "c": 4.639}, "sites": [["Mg", "2a", 0, 0, 0], ["Ag", "4i", 0, 0.3346, 0], ["Ga", "2c", 0.5, 0, 0.5], ["Ga", "4j", 0, 0.1763, 0.5]], "relaxed_in": "r²SCAN", "starting_structure": "a calculated one from the Alexandria database"}, "values": {"plasma_frequency_eV": 7.99, "rms_fermi_velocity_1e5_m_per_s": 11.5, "resistivity_times_mean_free_path_1e-16_ohm_m2": 9.23, "lowest_plasma_frequency_eV": 7.69, "highest_plasma_frequency_eV": 8.57, "resistivity_times_mean_free_path_along_best_axis_1e-16_ohm_m2": 8.33, "resistivity_times_mean_free_path_along_worst_axis_1e-16_ohm_m2": 9.87}, "ground_state": {"method": "r²SCAN", "program": "dft", "energy_above_hull_meV_per_atom": 109, "magnetic_order": "none"}, "notes_on_the_results": {"notes": ["The plasma frequency is 8.57 eV along a, 7.70 along b and 7.69 along c, with a root mean square of 7.99. On their own k-mesh, these sums have 0.33 states per eV and atom at the Fermi level.", "The resistivity times λ is 8.33 × 10⁻¹⁶ Ω m² along a, 9.66 along c and 9.87 along b, with a harmonic mean of 9.23."]}, "run_times": {"this_property": ["r²SCAN single point with band energies (6 atoms, 448 k-points, bands at 138 k-points): 16 s on 4 vCPUs (AMD EPYC).", "r²SCAN single point with band energies, 7 runs (6 atoms, 448 k-points): from 6 s to 12 s (both of those: bands at 320 k-points) on 16 vCPUs (AMD EPYC), summing to 66 s.", "BoltzTraP2, band interpolation and Boltzmann transport, 4 runs (6 atoms, 6 bands): from 10 s (320 irreducible k-points) to 45 s (2,213 irreducible k-points) on 4 vCPUs (Intel Xeon), summing to 86 s.", "Together these used 24 vCPU-minutes."]}}